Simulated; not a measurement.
{"series": "On surfaces of Al₂O₃ that end in a halide, HI hands one I to a metal atom, and leaves with one of the surface's halogen atoms", "what_changes": "the face or the site", "about": "These values are gathered from the members' own records, and the series may have further members that aren't given here. A pair of members is compared in the methods that have both. The methods disagree on it if two put it in opposite orders, each by more than any stated margin, and it's otherwise too close to tell if one is within that margin. Signs are counted likewise. A percentage is null where the mean size is within the margin. Agreement between methods doesn't show that they're right.", "quantities": [{"quantity": "the barrier from the lowest earlier minimum on the surface to the saddle, in eV", "methods_and_checks": ["A model of a step in thermal atomic layer etching. Materials and reagents are varied systematically, so this pair needn't be a known or workable etch. A star marks what is bound to the surface. Each gas is the one written molecule, though some would condense or form dimers, as those of Al and Ga do strongly. Plane-wave PAW DFT on slabs in the DFT code, with no zero-point terms. A learned potential proposed the structures, r²SCAN+rVV10 converged them, and any other method is a single point on those. This sort missed our check against the temperatures at which chlorosilanes begin to exchange Cl for F on fluoride powders, which tests only an order. Over 14 cases, the path's highest point over the free reagent in r²SCAN+rVV10 put 16 of 22 like pairs (73%) in the measured order, where the mark was 75% and chance gives 50%. No other reagent or sort of surface was tested. Si(CH₃)₄, which doesn't react, lay above SiCl₄ on 5 of the 5 fluorides that have both values, where the mark was 5 of 6. No single step's measured barrier was found. RPBE has no dispersion term, so can put a state that dispersion binds, as it does a large adsorbed molecule, far too high. The methods' agreement is therefore also counted without it. A search with twice the effort and another seed led DFT to a highest saddle or a product over 0.1 eV lower in 8 of 28 repeated cases (by up to 1.19 eV), and to another sort of outcome in 3. On bare oxides alone, it found a lower one in 4 of 7. "], "members": [{"member": "amorphous Al₂O₃ with 7.2 F per nm²", "note": "F* + HI → I* + HF. H goes to a terminal F of the same Al atom. It's on the prepared surface, which can rebuild to a lower form. Its own record lists a doubt. It counts from the gas bound at another site.", "r²SCAN+rVV10": 0.85, "HSE06-D3(BJ)": 0.9, "rev-vdW-DF2": 0.83, "RPBE": 0.72, "ωB97M-V": 1.03}, {"member": "fluorinated α-Al₂O₃(0001), with 10.2 F per nm²", "note": "F* + HI → I* + HF. H goes to a terminal F of the same Al atom. In r²SCAN+rVV10 this path's own products lie 0.2 eV above the saddle. It's on the prepared surface, which can rebuild to a lower form. Its own record lists a doubt.", "r²SCAN+rVV10": 0.44, "HSE06-D3(BJ)": 0.43, "rev-vdW-DF2": 0.43, "RPBE": 0.45, "ωB97M-V": 0.58}, {"member": "fluorinated α-Al₂O₃(0001), with 15.3 F per nm²", "note": "F* + HI → I* + HF. H goes to a bridging F of the same Al atom. A learned potential found a lower route with no saddle. Its own record lists a doubt.", "r²SCAN+rVV10": 3.66, "HSE06-D3(BJ)": 3.54, "rev-vdW-DF2": 3.59, "RPBE": 3.84, "ωB97M-V": 3.71}], "agreement": {"margin": 0.03, "all methods but RPBE": {"on_each_member's_sign": {"agree": 3, "disagree": 0}, "on_each_pair's_order": {"agree": 3, "disagree": 0}}, "all methods": {"on_each_member's_sign": {"agree": 3, "disagree": 0}, "on_each_pair's_order": {"agree": 3, "disagree": 0}}, "HSE06-D3(BJ) against r²SCAN+rVV10": {"on_each_member's_sign": {"agree": 3, "disagree": 0}, "on_each_pair's_order": {"agree": 3, "disagree": 0}, "mean_difference": -0.0267, "mean_absolute_difference_as_percent_of_the_mean_size": 3.6, "mean_absolute_difference_in_changes_between_members_as_percent_of_their_mean_size": 5.3}, "rev-vdW-DF2 against r²SCAN+rVV10": {"on_each_member's_sign": {"agree": 3, "disagree": 0}, "on_each_pair's_order": {"agree": 3, "disagree": 0}, "mean_difference": -0.0333, "mean_absolute_difference_as_percent_of_the_mean_size": 2.0, "mean_absolute_difference_in_changes_between_members_as_percent_of_their_mean_size": 1.9}, "ωB97M-V against r²SCAN+rVV10": {"on_each_member's_sign": {"agree": 3, "disagree": 0}, "on_each_pair's_order": {"agree": 3, "disagree": 0}, "mean_difference": 0.123, "mean_absolute_difference_as_percent_of_the_mean_size": 7.5, "mean_absolute_difference_in_changes_between_members_as_percent_of_their_mean_size": 4.0}, "RPBE against r²SCAN+rVV10": {"on_each_member's_sign": {"agree": 3, "disagree": 0}, "on_each_pair's_order": {"agree": 3, "disagree": 0}, "mean_difference": 0.02, "mean_absolute_difference_as_percent_of_the_mean_size": 6.5, "mean_absolute_difference_in_changes_between_members_as_percent_of_their_mean_size": 9.6}}}, {"quantity": "the largest rise on the whole way from the reactants to the products, any desorption included, in eV", "methods_and_checks": ["A model of a step in thermal atomic layer etching. Materials and reagents are varied systematically, so this pair needn't be a known or workable etch. A star marks what is bound to the surface. Each gas is the one written molecule, though some would condense or form dimers, as those of Al and Ga do strongly. Plane-wave PAW DFT on slabs in the DFT code, with no zero-point terms. A learned potential proposed the structures, r²SCAN+rVV10 converged them, and any other method is a single point on those. This sort missed our check against the temperatures at which chlorosilanes begin to exchange Cl for F on fluoride powders, which tests only an order. Over 14 cases, the path's highest point over the free reagent in r²SCAN+rVV10 put 16 of 22 like pairs (73%) in the measured order, where the mark was 75% and chance gives 50%. No other reagent or sort of surface was tested. Si(CH₃)₄, which doesn't react, lay above SiCl₄ on 5 of the 5 fluorides that have both values, where the mark was 5 of 6. No single step's measured barrier was found. RPBE has no dispersion term, so can put a state that dispersion binds, as it does a large adsorbed molecule, far too high. The methods' agreement is therefore also counted without it. A search with twice the effort and another seed led DFT to a highest saddle or a product over 0.1 eV lower in 8 of 28 repeated cases (by up to 1.19 eV), and to another sort of outcome in 3. On bare oxides alone, it found a lower one in 4 of 7. "], "members": [{"member": "amorphous Al₂O₃ with 7.2 F per nm²", "note": "F* + HI → I* + HF. H goes to a terminal F of the same Al atom. It's on the prepared surface, which can rebuild to a lower form. Its own record lists a doubt. It counts from the gas bound at another site.", "r²SCAN+rVV10": 0.94, "HSE06-D3(BJ)": 0.9, "rev-vdW-DF2": 0.9, "RPBE": 0.72, "ωB97M-V": 1.03}, {"member": "fluorinated α-Al₂O₃(0001), with 10.2 F per nm²", "note": "F* + HI → I* + HF. H goes to a terminal F of the same Al atom. In r²SCAN+rVV10 this path's own products lie 0.2 eV above the saddle. It's on the prepared surface, which can rebuild to a lower form. In r²SCAN+rVV10 it is the leaving molecule's desorption (with any later settling of the surface), after the exchange, from the most strongly bound state that a separate search found, into which no path was calculated. Along the path alone it's 0.62 eV. Its own record lists a doubt.", "r²SCAN+rVV10": 0.89, "HSE06-D3(BJ)": 0.71, "rev-vdW-DF2": 0.69, "RPBE": 0.71, "ωB97M-V": 0.79}, {"member": "fluorinated α-Al₂O₃(0001), with 15.3 F per nm²", "note": "F* + HI → I* + HF. H goes to a bridging F of the same Al atom. A learned potential found a lower route with no saddle. Its own record lists a doubt.", "r²SCAN+rVV10": 3.66, "HSE06-D3(BJ)": 3.54, "rev-vdW-DF2": 3.59, "RPBE": 3.91, "ωB97M-V": 3.71}], "agreement": {"margin": 0.03, "all methods but RPBE": {"on_each_member's_sign": {"agree": 3, "disagree": 0}, "on_each_pair's_order": {"agree": 3, "disagree": 0}}, "all methods": {"on_each_member's_sign": {"agree": 3, "disagree": 0}, "on_each_pair's_order": {"agree": 2, "disagree": 0, "too_close_to_tell": 1}}, "HSE06-D3(BJ) against r²SCAN+rVV10": {"on_each_member's_sign": {"agree": 3, "disagree": 0}, "on_each_pair's_order": {"agree": 3, "disagree": 0}, "mean_difference": -0.113, "mean_absolute_difference_as_percent_of_the_mean_size": 6.2, "mean_absolute_difference_in_changes_between_members_as_percent_of_their_mean_size": 5.1}, "rev-vdW-DF2 against r²SCAN+rVV10": {"on_each_member's_sign": {"agree": 3, "disagree": 0}, "on_each_pair's_order": {"agree": 3, "disagree": 0}, "mean_difference": -0.103, "mean_absolute_difference_as_percent_of_the_mean_size": 5.6, "mean_absolute_difference_in_changes_between_members_as_percent_of_their_mean_size": 5.8}, "ωB97M-V against r²SCAN+rVV10": {"on_each_member's_sign": {"agree": 3, "disagree": 0}, "on_each_pair's_order": {"agree": 3, "disagree": 0}, "mean_difference": 0.0133, "mean_absolute_difference_as_percent_of_the_mean_size": 4.4, "mean_absolute_difference_in_changes_between_members_as_percent_of_their_mean_size": 6.9}, "RPBE against r²SCAN+rVV10": {"on_each_member's_sign": {"agree": 3, "disagree": 0}, "on_each_pair's_order": {"agree": 2, "disagree": 0, "too_close_to_tell": 1}, "mean_difference": -0.05, "mean_absolute_difference_as_percent_of_the_mean_size": 11.8, "mean_absolute_difference_in_changes_between_members_as_percent_of_their_mean_size": 17.0}}}, {"quantity": "the saddle's energy from the gas, in eV", "methods_and_checks": ["A model of a step in thermal atomic layer etching. Materials and reagents are varied systematically, so this pair needn't be a known or workable etch. A star marks what is bound to the surface. Each gas is the one written molecule, though some would condense or form dimers, as those of Al and Ga do strongly. Plane-wave PAW DFT on slabs in the DFT code, with no zero-point terms. A learned potential proposed the structures, r²SCAN+rVV10 converged them, and any other method is a single point on those. This sort missed our check against the temperatures at which chlorosilanes begin to exchange Cl for F on fluoride powders, which tests only an order. Over 14 cases, the path's highest point over the free reagent in r²SCAN+rVV10 put 16 of 22 like pairs (73%) in the measured order, where the mark was 75% and chance gives 50%. No other reagent or sort of surface was tested. Si(CH₃)₄, which doesn't react, lay above SiCl₄ on 5 of the 5 fluorides that have both values, where the mark was 5 of 6. No single step's measured barrier was found. RPBE has no dispersion term, so can put a state that dispersion binds, as it does a large adsorbed molecule, far too high. The methods' agreement is therefore also counted without it. A search with twice the effort and another seed led DFT to a highest saddle or a product over 0.1 eV lower in 8 of 28 repeated cases (by up to 1.19 eV), and to another sort of outcome in 3. On bare oxides alone, it found a lower one in 4 of 7. "], "members": [{"member": "amorphous Al₂O₃ with 7.2 F per nm²", "note": "F* + HI → I* + HF. H goes to a terminal F of the same Al atom. It's on the prepared surface, which can rebuild to a lower form. Its own record lists a doubt.", "r²SCAN+rVV10": 0.27, "HSE06-D3(BJ)": 0.24, "rev-vdW-DF2": 0.31, "RPBE": 0.57, "ωB97M-V": 0.46}, {"member": "fluorinated α-Al₂O₃(0001), with 10.2 F per nm²", "note": "F* + HI → I* + HF. H goes to a terminal F of the same Al atom. In r²SCAN+rVV10 this path's own products lie 0.2 eV above the saddle. It's on the prepared surface, which can rebuild to a lower form. Its own record lists a doubt.", "r²SCAN+rVV10": 0.1, "HSE06-D3(BJ)": 0.06, "rev-vdW-DF2": 0.2, "RPBE": 0.71, "ωB97M-V": 0.24}, {"member": "fluorinated α-Al₂O₃(0001), with 15.3 F per nm²", "note": "F* + HI → I* + HF. H goes to a bridging F of the same Al atom. A learned potential found a lower route with no saddle. Its own record lists a doubt.", "r²SCAN+rVV10": 3.5, "HSE06-D3(BJ)": 3.3, "rev-vdW-DF2": 3.45, "RPBE": 3.91, "ωB97M-V": 3.54}], "agreement": {"margin": 0.03, "all methods but RPBE": {"on_each_member's_sign": {"agree": 3, "disagree": 0}, "on_each_pair's_order": {"agree": 3, "disagree": 0}}, "all methods": {"on_each_member's_sign": {"agree": 3, "disagree": 0}, "on_each_pair's_order": {"agree": 2, "disagree": 1}}, "HSE06-D3(BJ) against r²SCAN+rVV10": {"on_each_member's_sign": {"agree": 3, "disagree": 0}, "on_each_pair's_order": {"agree": 3, "disagree": 0}, "mean_difference": -0.09, "mean_absolute_difference_as_percent_of_the_mean_size": 7.0, "mean_absolute_difference_in_changes_between_members_as_percent_of_their_mean_size": 5.0}, "rev-vdW-DF2 against r²SCAN+rVV10": {"on_each_member's_sign": {"agree": 3, "disagree": 0}, "on_each_pair's_order": {"agree": 3, "disagree": 0}, "mean_difference": 0.03, "mean_absolute_difference_as_percent_of_the_mean_size": 4.9, "mean_absolute_difference_in_changes_between_members_as_percent_of_their_mean_size": 4.4}, "ωB97M-V against r²SCAN+rVV10": {"on_each_member's_sign": {"agree": 3, "disagree": 0}, "on_each_pair's_order": {"agree": 3, "disagree": 0}, "mean_difference": 0.123, "mean_absolute_difference_as_percent_of_the_mean_size": 9.6, "mean_absolute_difference_in_changes_between_members_as_percent_of_their_mean_size": 4.4}, "RPBE against r²SCAN+rVV10": {"on_each_member's_sign": {"agree": 3, "disagree": 0}, "on_each_pair's_order": {"agree": 2, "disagree": 1}, "mean_difference": 0.44, "mean_absolute_difference_as_percent_of_the_mean_size": 34.1, "mean_absolute_difference_in_changes_between_members_as_percent_of_their_mean_size": 9.1}}}, {"quantity": "the adsorption energy, in eV", "methods_and_checks": ["A model of a step in thermal atomic layer etching. Materials and reagents are varied systematically, so this pair needn't be a known or workable etch. A star marks what is bound to the surface. Each gas is the one written molecule, though some would condense or form dimers, as those of Al and Ga do strongly. Plane-wave PAW DFT on slabs in the DFT code, with no zero-point terms. A learned potential proposed the structures, r²SCAN+rVV10 converged them, and any other method is a single point on those. This sort missed our check against the temperatures at which chlorosilanes begin to exchange Cl for F on fluoride powders, which tests only an order. Over 14 cases, the path's highest point over the free reagent in r²SCAN+rVV10 put 16 of 22 like pairs (73%) in the measured order, where the mark was 75% and chance gives 50%. No other reagent or sort of surface was tested. Si(CH₃)₄, which doesn't react, lay above SiCl₄ on 5 of the 5 fluorides that have both values, where the mark was 5 of 6. No single step's measured barrier was found. RPBE has no dispersion term, so can put a state that dispersion binds, as it does a large adsorbed molecule, far too high. The methods' agreement is therefore also counted without it. A search with twice the effort and another seed led DFT to a highest saddle or a product over 0.1 eV lower in 8 of 28 repeated cases (by up to 1.19 eV), and to another sort of outcome in 3. On bare oxides alone, it found a lower one in 4 of 7. "], "members": [{"member": "amorphous Al₂O₃ with 7.2 F per nm²", "note": "F* + HI → I* + HF. It's on the prepared surface, which can rebuild to a lower form. Its own record lists a doubt.", "r²SCAN+rVV10": -0.58, "HSE06-D3(BJ)": -0.66, "rev-vdW-DF2": -0.52, "RPBE": -0.15, "ωB97M-V": -0.56}, {"member": "fluorinated α-Al₂O₃(0001), with 10.2 F per nm²", "note": "F* + HI → I* + HF. It's on the prepared surface, which can rebuild to a lower form. Its own record lists a doubt.", "r²SCAN+rVV10": -0.34, "HSE06-D3(BJ)": -0.37, "rev-vdW-DF2": -0.23, "RPBE": 0.25, "ωB97M-V": -0.34}, {"member": "fluorinated α-Al₂O₃(0001), with 15.3 F per nm²", "note": "F* + HI → I* + HF. Its own record lists a doubt.", "r²SCAN+rVV10": -0.16, "HSE06-D3(BJ)": -0.24, "rev-vdW-DF2": -0.14, "RPBE": 0.08, "ωB97M-V": -0.17}], "agreement": {"margin": 0.03, "all methods but RPBE": {"on_each_member's_sign": {"agree": 3, "disagree": 0}, "on_each_pair's_order": {"agree": 3, "disagree": 0}}, "all methods": {"on_each_member's_sign": {"agree": 1, "disagree": 2}, "on_each_pair's_order": {"agree": 2, "disagree": 1}}, "HSE06-D3(BJ) against r²SCAN+rVV10": {"on_each_member's_sign": {"agree": 3, "disagree": 0}, "on_each_pair's_order": {"agree": 3, "disagree": 0}, "mean_difference": -0.0633, "mean_absolute_difference_as_percent_of_the_mean_size": 17.6, "mean_absolute_difference_in_changes_between_members_as_percent_of_their_mean_size": 11.9}, "rev-vdW-DF2 against r²SCAN+rVV10": {"on_each_member's_sign": {"agree": 3, "disagree": 0}, "on_each_pair's_order": {"agree": 3, "disagree": 0}, "mean_difference": 0.0633, "mean_absolute_difference_as_percent_of_the_mean_size": 17.6, "mean_absolute_difference_in_changes_between_members_as_percent_of_their_mean_size": 21.4}, "ωB97M-V against r²SCAN+rVV10": {"on_each_member's_sign": {"agree": 3, "disagree": 0}, "on_each_pair's_order": {"agree": 3, "disagree": 0}, "mean_difference": 0.00333, "mean_absolute_difference_as_percent_of_the_mean_size": 2.8, "mean_absolute_difference_in_changes_between_members_as_percent_of_their_mean_size": 7.1}, "RPBE against r²SCAN+rVV10": {"on_each_member's_sign": {"agree": 1, "disagree": 2}, "on_each_pair's_order": {"agree": 2, "disagree": 1}, "mean_difference": 0.42, "mean_absolute_difference_as_percent_of_the_mean_size": 116.7, "mean_absolute_difference_in_changes_between_members_as_percent_of_their_mean_size": 83.3}}}, {"quantity": "the reaction energy, in eV", "methods_and_checks": ["A model of a step in thermal atomic layer etching. Materials and reagents are varied systematically, so this pair needn't be a known or workable etch. A star marks what is bound to the surface. Each gas is the one written molecule, though some would condense or form dimers, as those of Al and Ga do strongly. Plane-wave PAW DFT on slabs in the DFT code, with no zero-point terms. A learned potential proposed the structures, r²SCAN+rVV10 converged them, and any other method is a single point on those. This sort missed our check against the temperatures at which chlorosilanes begin to exchange Cl for F on fluoride powders, which tests only an order. Over 14 cases, the path's highest point over the free reagent in r²SCAN+rVV10 put 16 of 22 like pairs (73%) in the measured order, where the mark was 75% and chance gives 50%. No other reagent or sort of surface was tested. Si(CH₃)₄, which doesn't react, lay above SiCl₄ on 5 of the 5 fluorides that have both values, where the mark was 5 of 6. No single step's measured barrier was found. RPBE has no dispersion term, so can put a state that dispersion binds, as it does a large adsorbed molecule, far too high. The methods' agreement is therefore also counted without it. A search with twice the effort and another seed led DFT to a highest saddle or a product over 0.1 eV lower in 8 of 28 repeated cases (by up to 1.19 eV), and to another sort of outcome in 3. On bare oxides alone, it found a lower one in 4 of 7. "], "members": [{"member": "amorphous Al₂O₃ with 7.2 F per nm²", "note": "F* + HI → I* + HF. It's on the prepared surface, which can rebuild to a lower form. Its own record lists a doubt.", "r²SCAN+rVV10": 0.37, "HSE06-D3(BJ)": 0.14, "rev-vdW-DF2": 0.38, "RPBE": 0.46, "ωB97M-V": 0.32}, {"member": "fluorinated α-Al₂O₃(0001), with 10.2 F per nm²", "note": "F* + HI → I* + HF. It's on the prepared surface, which can rebuild to a lower form. Its own record lists a doubt.", "r²SCAN+rVV10": 0.28, "HSE06-D3(BJ)": 0.04, "rev-vdW-DF2": 0.29, "RPBE": 0.38, "ωB97M-V": 0.24}, {"member": "fluorinated α-Al₂O₃(0001), with 15.3 F per nm²", "note": "F* + HI → I* + HF. Its own record lists a doubt.", "r²SCAN+rVV10": 1.92, "HSE06-D3(BJ)": 1.54, "rev-vdW-DF2": 1.84, "RPBE": 2.09, "ωB97M-V": 1.78}], "agreement": {"margin": 0.03, "all methods but RPBE": {"on_each_member's_sign": {"agree": 3, "disagree": 0}, "on_each_pair's_order": {"agree": 3, "disagree": 0}}, "all methods": {"on_each_member's_sign": {"agree": 3, "disagree": 0}, "on_each_pair's_order": {"agree": 3, "disagree": 0}}, "HSE06-D3(BJ) against r²SCAN+rVV10": {"on_each_member's_sign": {"agree": 3, "disagree": 0}, "on_each_pair's_order": {"agree": 3, "disagree": 0}, "mean_difference": -0.283, "mean_absolute_difference_as_percent_of_the_mean_size": 33.1, "mean_absolute_difference_in_changes_between_members_as_percent_of_their_mean_size": 9.1}, "rev-vdW-DF2 against r²SCAN+rVV10": {"on_each_member's_sign": {"agree": 3, "disagree": 0}, "on_each_pair's_order": {"agree": 3, "disagree": 0}, "mean_difference": -0.02, "mean_absolute_difference_as_percent_of_the_mean_size": 3.9, "mean_absolute_difference_in_changes_between_members_as_percent_of_their_mean_size": 5.5}, "ωB97M-V against r²SCAN+rVV10": {"on_each_member's_sign": {"agree": 3, "disagree": 0}, "on_each_pair's_order": {"agree": 3, "disagree": 0}, "mean_difference": -0.0767, "mean_absolute_difference_as_percent_of_the_mean_size": 8.9, "mean_absolute_difference_in_changes_between_members_as_percent_of_their_mean_size": 6.1}, "RPBE against r²SCAN+rVV10": {"on_each_member's_sign": {"agree": 3, "disagree": 0}, "on_each_pair's_order": {"agree": 3, "disagree": 0}, "mean_difference": 0.12, "mean_absolute_difference_as_percent_of_the_mean_size": 14.0, "mean_absolute_difference_in_changes_between_members_as_percent_of_their_mean_size": 4.9}}}]}